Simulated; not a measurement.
{"formula": "BaMn3(PO4)3", "space_group": "Imma", "property": "surface energy and band edges", "of": {"face": "(0 1 1)", "terminations": ["Ba (out of BaO), with 2 O at 0.47 Å, O (out of BaO) at 1.63 Å and 2 P at 1.92 Å beneath it as cut", "Ba (out of BaO), with 2 O at 0.48 Å, Mn at 0.84 Å, O (out of BaO) at 1.63 Å and 2 P at 1.93 Å beneath it as cut"]}, "method": {"name": "r²SCAN on a slab", "program": "dft"}, "notes": ["The cut isn't flat, but goes round some atoms.", "The slab's two sides differ, so its energy and stress are their means, and any pair of numbers is in the order of the terminations.", "The slab is bare and stoichiometric. A learned potential (PET-OMat) chose its cut.", "The remaining notes are on the crystal's structure and ground state.", "r²SCAN can choose the wrong magnetic order, or give one to a crystal that really has none."], "caution": "Some of these results are doubtful; see the notes after them.", "structure": {"cell": {"a": 10.431, "b": 13.907, "c": 6.717}, "sites": [["Ba", "4e", 0, 0.25, 0.3884], ["Mn", "4a", 0, 0, 0], ["Mn", "8g", 0.25, 0.6319, 0.25], ["P", "4e", 0, 0.25, 0.9008], ["P", "8g", 0.25, 0.0702, 0.25], ["O", "8h", 0, 0.1593, 0.0279], ["O", "8i", 0.1185, 0.25, 0.7593], ["O", "16j", 0.1385, 0.003, 0.7993], ["O", "16j", 0.212, 0.1305, 0.4293]], "relaxed_in": "r²SCAN", "starting_structure": "a measured one from the Crystallography Open Database", "slab": {"atoms": 228, "thickness_A": 18.1, "surface_cell": {"a": 10.43, "b": 15.44, "gamma": 90.0}}}, "values": {"mean_surface_energy_J_per_m2": null, "ionisation_energy_eV": null, "electron_affinity_eV": null}, "ground_state": {"method": "r²SCAN", "program": "dft", "energy_above_hull_meV_per_atom": 0, "magnetic_order": "antiferromagnetic"}, "notes_on_the_results": {"notes": ["As cut, the slab seems to have an electric field inside, from a polar cut or from charge that passes between its sides, and it wasn't relaxed. Another termination of this face needn't have one. Such a field tilts a slab's levels, and makes its energy depend on its thickness. So its figures are unreliable, and none is given as a value.", "The cut breaks 9.9 Ba–O (2.78 Å) and 8.7 Mn–O (1.98 to 2.22 Å) bonds per nm², for the two new faces together.", "In r²SCAN+U (U = 1.7 eV on Mn) the crystal has a gap of 0.34 eV. Here it's relaxed and cut without the U, which our slabs keep only for closed shells, or for magnets with a clear gap. The slab's d or f electrons may still have settled in other orbitals than the crystal's, which isn't checked directly.", "The remaining notes are on the crystal's structure and ground state.", "Without a U, the gap in r²SCAN of a compound with moments on an open d shell can be several times too narrow."], "on_the_method": {"known_error": "None applies, since it gives no value."}}, "run_times": {"this_property": ["The learned potential PET-OMat, first guess at the structure, which DFT may not use (76 atoms): 18 s on 4 vCPUs (AMD EPYC).", "The learned potential PET-OMat, screening and relaxations of candidate slabs, 6 runs: from 9 s (at most 96 atoms) to 14 min (at most 200 atoms, 5 faces) on 16 vCPUs, summing to 30 min.", "r²SCAN relaxation in a fixed cell, 5 runs (spin-polarised, cell with vacuum): from 4.0 min (76 atoms, 12 k-points, 7 steps) to 21 min (152 atoms, 8 k-points, 7 steps) on 16 vCPUs, summing to 54 min.", "r²SCAN relaxation in a fixed cell, 4 runs (spin-polarised, cell with vacuum): from 10 min (152 atoms, 24 k-points, 5 steps) to 26 min (228 atoms, 18 k-points, 11 steps) on 32 vCPUs, summing to 67 min.", "r²SCAN single point, 12 runs (spin-polarised): from 53 s (76 atoms, 50 k-points) to 26 min (152 atoms, 24 k-points, cell with vacuum) on 16 vCPUs (Intel Xeon), summing to 77 min.", "r²SCAN single point, 6 runs (spin-polarised, cell with vacuum): from 13 min (152 atoms, 36 k-points) to 39 min (228 atoms, 36 k-points) on 32 vCPUs, summing to 2.2 h.", "HSE06 single point with band energies (76 atoms, 4 k-points, bands at 2 k-points, spin-polarised): 1.9 min on 32 vCPUs (Intel Xeon).", "r²SCAN single point with band energies, 2 runs (76 atoms, bands at 1 k-point, spin-polarised): 23 s (12 k-points) and 34 s (45 k-points) on 16 vCPUs (Intel Xeon).", "HSE06 single point (76 atoms, 6 k-points, spin-polarised, cell with vacuum): 14 min on 16 vCPUs (Intel Xeon).", "HSE06 single point, 2 runs (152 atoms, spin-polarised, cell with vacuum): 19 min (4 k-points) and 26 min (6 k-points) on 32 vCPUs (Intel Xeon).", "Together these used 177 vCPU-hours.", "These runs were for 5 cuts of its faces together."]}}